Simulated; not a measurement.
{"formula": "FeS", "space_group": "P4/nmm", "property": "magnetic ground state among collinear orders", "method": {"name": "r²SCAN+rVV10", "program": "dft", "known_error": "On insulators without a U in our tests, it told rightly whether a magnet has a net moment or is an antiferromagnet in 124 of 135, missed measured ordered moments by 0.4 μB on average, and gave an order to 9 of 22 that really have none."}, "notes": ["The moments are spins alone, and a site's is that within a sphere whose radius is about 0.4 of its atom's shortest bond.", "In square sheets of Fe in tetrahedra, r²SCAN gives moments that are too large, and often a gap. Real crystals with such sheets are mostly metals, with smaller moments or, as in FeSe and LiFeAs, no magnetic order."], "caution": "Some of these results are doubtful; see the notes after them.", "structure": {"origin_choice": 2, "cell": {"a": 3.824, "c": 5.024}, "sites": [["Fe", "2a", 0.75, 0.25, 0], ["S", "2c", 0.25, 0.25, 0.2506]], "relaxed_in": "r²SCAN+rVV10", "starting_structure": "a measured one from the Crystallography Open Database"}, "values": {"magnetic_order": "antiferromagnetic", "kind_of_order_is_decided_in_this_method": true, "net_moment_μB_per_formula_unit": 0.0, "site_moments_μB": {"Fe": [2.93, -2.93]}, "list_of_orders": [{"order": "the ground state's order (spins opposed in half of the Fe–Fe pairs at 2.70 Å and all at 5.02 Å)", "energy_meV_per_magnetic_atom": -424}, {"order": "spins opposed in half of the Fe–Fe pairs at 2.70 Å and none at 5.02 Å", "energy_meV_per_magnetic_atom": -420}, {"order": "spins opposed in all of the Fe–Fe pairs at 2.70 Å and all at 5.02 Å", "energy_meV_per_magnetic_atom": -229}, {"order": "spins opposed in all of the Fe–Fe pairs at 2.70 Å and none at 5.02 Å", "energy_meV_per_magnetic_atom": -228}, {"order": "parallel spins", "energy_meV_per_magnetic_atom": 0}]}, "measured": ["Measurements find no magnetic order, at 10 K, by neutron diffraction, on a powder (quoted by Vivanco and Rodriguez, arXiv:1603.02334, 2016)."], "ground_state": {"method": "r²SCAN+rVV10", "program": "dft", "energy_above_hull_meV_per_atom": 0}, "notes_on_the_results": {"notes": ["By their coarse meshes of k-points, the list's energies can be several meV off.", "Its volume ends 8% larger than in the measured structure from which it began, which is beyond the usual error.", "Only estimates put some other structures of this formula higher, so one may still be lower. They rest partly on stored DFT results in the DFT code's r²SCAN, shifted by a fit to the scale of the DFT code's r²SCAN+rVV10, and partly on a structure that a learned potential relaxed, and DFT didn't.", "Spins are opposed in half of the Fe–Fe pairs at 2.70 Å and in all at 3.82 Å. The spins form alternating (111) layers, 2.4 Å apart.", "This is the lowest state found from 22 collinear starts. The list's distances and energies, per Fe, are from rougher runs with fewer k-points, on one structure close to the final one. With the two compared states relaxed and with the full k-points, this state lies 369 meV per Fe below parallel spins. The list leaves out further states, from +0.9 up. In the list, the state at 0 is a metal.", "In its magnetic order, a distortion strains the crystal by up to 2.0%, which is averaged out in the structure that is given."]}}